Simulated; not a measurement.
{"formula": "Tl3Nd2DyTe6", "space_group": "C2/m", "property": "electric field gradients and quadrupole couplings", "method": {"name": "r²SCAN+rVV10", "program": "our DFT code", "known_error": "In our tests on 74 crystals, 83 quadrupole couplings of various elements lay typically 10% from the measured ones, and within 25% four times in five, though small ones can be far off."}, "notes": ["The gradients are for atoms at rest. Vzz is the tensor's principal value of largest size. A site's number counts its element's sites in the structure's order.", "Spin–orbit coupling is left out, which can move the gradients at and beside Tl and Te. In our tests it moved some heavy elements' by next to nothing, and Bi's in Bi₂Se₃ by over half.", "We haven't compared a gradient at Tl1 and Tl2 with measurement, so the known error doesn't cover it.", "The remaining notes are on the crystal's structure and ground state.", "Nd and Dy are calculated as trivalent, with their 4f electrons held in the core, so those moments and levels are left out. Their PAW files are pslibrary's, regenerated with an added f projector that was set by agreement with VASP.", "Without spin–orbit coupling, a narrow gap in r²SCAN+rVV10 of a compound of Sb, Te, Hg or Tl can be too wide as well as too narrow.", "With spin–orbit coupling a gap in r²SCAN+rVV10 is usually too narrow, so it needn't be nearer the real one than the gap without.", "The ground state's values with spin–orbit coupling are our DFT code's without it, plus the changes that VASP finds in r²SCAN, since our DFT code can't add it with our PAW files that hold 4f electrons in the core."], "caution": "Some of these results are doubtful; see the notes after them.", "structure": {"cell": {"a": 7.772, "b": 13.459, "c": 8.483, "beta": 107.78}, "sites": [["Tl", "2a", 0, 0, 0], ["Tl", "4g", 0, 0.3306, 0], ["Nd", "4h", 0, 0.1662, 0.5], ["Dy", "2d", 0, 0.5, 0.5], ["Te", "4i", 0.2489, 0, 0.7224], ["Te", "8j", 0.2359, 0.3373, 0.7198]], "relaxed_in": "r²SCAN+rVV10", "starting_structure": "a calculated one from the Alexandria database"}, "values": {"sites": {"Tl1": {"Vzz_1e21_V_per_m2": -3.55, "asymmetry": 0.88}, "Tl2": {"Vzz_1e21_V_per_m2": -2.98, "asymmetry": 0.22}, "Nd": {"Vzz_1e21_V_per_m2": null}, "Dy": {"Vzz_1e21_V_per_m2": null}, "Te1": {"Vzz_1e21_V_per_m2": 3.26, "asymmetry": 0.18, "Vzz_axis": "at 47° to its shortest bond (to Dy)"}, "Te2": {"Vzz_1e21_V_per_m2": 3.22, "asymmetry": 0.12, "Vzz_axis": "at 48° to its shortest bond (to Dy)"}}}, "ground_state": {"method": "r²SCAN+rVV10", "program": "our DFT code", "energy_above_hull_meV_per_atom": 2, "magnetic_order_without_4f_moments": "none"}, "notes_on_the_results": {"notes": ["In 10²¹ V/m², Vzz comes out as −0.23 (asymmetry 0.42) at Nd and −1.75 (asymmetry 0.44) at Dy. That isn't given as a value, since the 4f electrons are frozen as a round shell, which leaves out their own gradient.", "By Löwdin's projections, Te1's p orbital along the axis of Vzz holds 1.50 electrons, and the two across it 1.54 each on average; Te2's p orbital along the axis of Vzz holds 1.50 electrons, and the two across it 1.54 each on average. These counts move charge from anions to cations, so they compare only between sites with like neighbours, and to about 0.03 electron. In our tests an imbalance of under 0.2 electron followed the gradient poorly.", "Where the asymmetry is near 1, Vzz's sign and axis say little.", "The remaining notes are on the crystal's structure and ground state.", "The ground state's band edges weren't searched for again with spin–orbit coupling, so its gap with that may be too wide."]}, "run_times": {"this_property": ["Our DFT code, r²SCAN+rVV10 single point with electric field gradients (12 atoms, 100 k-points): 15 s on 16 vCPUs (Intel Xeon).", "Our DFT code, r²SCAN+rVV10 single point (12 atoms, 100 k-points): 24 s on 16 vCPUs (Intel Xeon).", "Together these used 10 vCPU-minutes."]}}